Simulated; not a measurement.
{"formula": "Ho2Zn17", "space_group": "P6_3/mmc", "property": "electric field gradients and quadrupole couplings", "method": {"name": "r²SCAN", "program": "our DFT code", "known_error": "In our tests on 74 crystals, 83 quadrupole couplings of various elements lay typically 10% from the measured ones, and within 25% four times in five, though small ones can be far off."}, "notes": ["The gradients are for atoms at rest. Vzz is the tensor's principal value of largest size. A coupling is the size of eQVzz/h, for the isotope's tabulated quadrupole moment Q (Stone, IAEA, INDC(NDS)-0833, 2021). A site's number counts its element's sites in the structure's order.", "In our tests on five metals of lanthanides with 4f in the core, each relaxed in both codes, our DFT code's and VASP's gradients at atoms other than the lanthanide and Pt differed by up to a quarter, and small ones and their asymmetries by more.", "Any hyperfine field from the 4f moments of Ho is left out.", "The remaining notes are on the crystal's structure and ground state.", "Ho is calculated as trivalent, with its 4f electrons held in the core, so their moment and levels are left out. Its PAW file is pslibrary's, regenerated with an added f projector that was set by agreement with VASP."], "caution": "Some of these results are doubtful; see the notes after them.", "structure": {"cell": {"a": 8.833, "c": 8.618}, "sites": [["Ho", "2b", 0, 0, 0.25], ["Ho", "2c", "1/3", "2/3", 0.25], ["Zn", "4f", "1/3", "2/3", 0.601], ["Zn", "6g", 0.5, 0, 0], ["Zn", "12j", 0.3678, 0.0386, 0.25], ["Zn", "12k", 0.1621, 0.3242, 0.0202]], "relaxed_in": "r²SCAN", "starting_structure": "a calculated one from the Materials Project"}, "values": {"sites": {"Ho1": {"Vzz_1e21_V_per_m2": null}, "Ho2": {"Vzz_1e21_V_per_m2": null}, "Zn1": {"Vzz_1e21_V_per_m2": -2.81, "asymmetry": 0.0, "Vzz_axis": "along c (towards a neighbouring Zn)", "isotope": "67Zn", "quadrupole_coupling_size_MHz": 8.29, "highest_NQR_line_MHz": 2.49}, "Zn2": {"Vzz_1e21_V_per_m2": -1.31, "asymmetry": 0.12, "Vzz_axis": "at 41° to its shortest bond (to Zn)", "isotope": "67Zn", "quadrupole_coupling_size_MHz": 3.87, "highest_NQR_line_MHz": 1.16}, "Zn3": {"Vzz_1e21_V_per_m2": -3.12, "asymmetry": 0.86, "Vzz_axis": "at right angles to c", "isotope": "67Zn", "quadrupole_coupling_size_MHz": 9.2, "highest_NQR_line_MHz": 2.49}, "Zn4": {"Vzz_1e21_V_per_m2": 1.43, "asymmetry": 0.3, "Vzz_axis": "at 87° to its shortest bond (to Zn)", "isotope": "67Zn", "quadrupole_coupling_size_MHz": 4.21, "highest_NQR_line_MHz": 1.24}}}, "ground_state": {"method": "r²SCAN", "program": "our DFT code", "energy_above_hull_meV_per_atom": 0, "magnetic_order_without_4f_moments": "none"}, "notes_on_the_results": {"notes": ["In 10²¹ V/m², Vzz comes out as +3.64 (asymmetry 0.00) at Ho1 and −4.22 (asymmetry 0.00) at Ho2. That isn't given as a value, since the 4f electrons are frozen as a round shell, which leaves out their own gradient.", "Where the asymmetry is near 1, Vzz's sign and axis say little."]}, "run_times": {"this_property": ["Our DFT code, r²SCAN single point with electric field gradients, 2 runs (38 atoms): 57 s (6×6×6 k-mesh) and 69 s (5×5×5 k-mesh) on 16 vCPUs (Intel Xeon)."]}}